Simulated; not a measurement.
{"formula": "CuGa3P2Se2", "space_group": "P-4m2", "property": "core-level binding energy in X-ray photoemission", "of": {"line": "Cu 2p3/2"}, "method": {"name": "HSE06 without the valence electrons' spin–orbit coupling, with a core electron taken out of one atom in a supercell of 64 atoms, and the valence electrons relaxed (ΔSCF)", "program": "dft", "known_error": "In our tests without moments, this calculation in HSE06 put 15 measured lines of elements past Ti too low by 0.4 to 2.8 eV, so only differences between one element's crystals should be set against measurements."}, "notes": ["The hole leaves the supercell charged. The DFT code adds 0.20 eV for its periodic images, with the electrons' permittivity of 9.3 to 9.7 that it gives in r²SCAN.", "Counted from the valence band's top, an energy tells as much of that top as of the atom's charge, and a spectrum that is counted from the Fermi level would lie higher.", "The energies are the calculation's own, with no measured line to set their scale. In the supercell, the DFT code's search for a lower state of the electrons was off. Satellites, vibrations and surfaces are left out.", "The remaining notes are on the crystal's structure and ground state.", "r²SCAN puts Cu's and Ag's filled d levels too high, so such a compound's gap is typically 0.6 to 1.1 eV too narrow, and can close."], "values": {"binding_energy_from_the_valence_band_top_eV": 929.62, "counted_from": "the valence band's top"}, "structure": {"cell": {"a": 3.884, "c": 11.143}, "sites": [["Cu", "1a", 0, 0, 0], ["Ga", "1d", 0, 0, 0.5], ["Ga", "2f", 0.5, 0.5, 0.2578], ["P", "2g", 0, 0.5, 0.3783], ["Se", "2g", 0, 0.5, 0.8745]], "relaxed_in": "r²SCAN", "starting_structure": "a calculated one, made by putting other elements into a structure from the Materials Project or the Crystallography Open Database and relaxing it with the learned potential PET-OMat"}, "ground_state": {"method": "r²SCAN", "program": "dft", "energy_above_hull_meV_per_atom": 8, "magnetic_order": "none"}, "notes_on_the_results": {"notes": ["The same calculation in plain r²SCAN gives 935.50 eV. Part of that difference is the core's own, and alike in all of the element's crystals."]}, "run_times": {"this_property": ["HSE06 single point (8 atoms, 64 k-points): 17 s on 16 vCPUs (AMD EPYC).", "r²SCAN DFPT permittivity and Born charges with their ground state (8 atoms, 196 k-points, further k-points of its own for the field's response): 40 s on 16 vCPUs (AMD EPYC).", "pydefect, image-charge correction: 2 s on 4 vCPUs (Intel Xeon).", "HSE06 ΔSCF core-level binding energy from a ground state and a spin-polarised core-hole run (64 atoms, 8 k-points): 37 min on 32 vCPUs (Intel Xeon).", "r²SCAN single point (8 atoms, 64 k-points): 10 s on 4 vCPUs (AMD EPYC).", "r²SCAN ΔSCF core-level binding energy from a ground state and a spin-polarised core-hole run (64 atoms, 8 k-points): 2.8 min on 16 vCPUs (AMD EPYC).", "Together these used 21 vCPU-hours."]}}